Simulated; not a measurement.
{"material": "Au(111) on WSi₂(101) (molybdenum disilicide structure)", "family": "metal films on silicides and a germanide", "design": {"metal": "Au(111)", "substrate": "WSi2(101)"}, "interface": "Au(111) on WSi₂(101) (molybdenum disilicide structure)", "metal_structure": "fcc", "model": "A clean film on a clean face, at 0 K. It is strained to a common cell with at least six of its atoms to a layer, and never to a smaller one or a multiple of that, even where the two lattices match, so it usually meets the face at many different sites. The work of adhesion is the work to part them, or twice the metal's surface energy if that is less. The contact angle follows from it by the Young–Dupré equation.", "method": "r²SCAN+rVV10 with PAW at 450 eV, in the DFT code. The learned potential PET-MAD searched for the face's reconstruction and the film's placing, and DFT relaxed the lowest that it found, with the ceramic's lower half held and the film's outer layers rigid. There is no dipole correction. Each material's crystal and surface energy, and an insulator's band edges, were calculated once beforehand, and aren't among this design's timed runs.", "check_against_measurements": {"summary": "No measurement of wetting was found for these crystals, so the values are unchecked. On insulating oxides and halides, the same method's changes were 0.73 J/m² off, against 0.84 for predicting none.", "properties": {}}, "caution": "Some of these results are doubtful; see the notes after them.", "work_of_adhesion_J_per_m2": 2.45, "work_to_part_J_per_m2": 2.76, "work_to_part_before_sides_relax_J_per_m2": 2.96, "work_to_part_by_PET_MAD_J_per_m2": 2.15, "given_back_as_sides_relax_J_per_m2": {"film": 0.17, "ceramic": 0.03}, "contact_angle_degrees": 0, "metal_surface_energy_J_per_m2": 1.22, "ceramic_surface_energy_mean_of_both_faces_J_per_m2": 2.57, "first_layer_above_highest_ceramic_atom_angstrom": 1.92, "first_layer_to_nearest_ceramic_atom": {"Au–Si": {"least_angstrom": 2.36, "mean_angstrom": 2.45, "film_atoms": 9, "film_atoms_near_the_least": 9, "near_means_within_angstrom": 0.35}, "Au–W": {"least_angstrom": 2.98, "mean_angstrom": 3.14, "film_atoms": 9, "film_atoms_near_the_least": 8, "near_means_within_angstrom": 0.35}}, "in_the_top_angstrom_of_a_cell_of_the_bare_face": "1 Si and 1 W", "area_angstrom2": 67.5, "film_principal_strains": [0.0638, -0.0309], "angle_as_laid_between_film_shortest_in_plane_bond_and_face_shortest_repeat_degrees": 27.7, "k_mesh": [4, 3, 1], "crystals": ["WSi₂ is indexed in I4/mmm, with a = 3.205 Å, c = 7.796 Å, as DFT relaxed it. It started from the Crystallography Open Database's entry 1532195, which PET-MAD relaxed first."], "structure_relaxed_by_PET_MAD": {"cell_angstrom": [[-7.878, 2.996, 0.0], [1.091, -8.988, 0.0], [0.0, 0.0, 27.773]], "elements": ["Si", "Si", "Si", "Si", "Si", "W", "W", "W", "W", "W", "Si", "Si", "Si", "Si", "Si", "Si", "Si", "Si", "Si", "Si", "W", "W", "W", "W", "W", "Si", "Si", "Si", "Si", "Si", "Si", "Si", "Si", "Si", "Si", "W", "W", "W", "W", "W", "Si", "Si", "Si", "Si", "Si", "Au", "Au", "Au", "Au", "Au", "Au", "Au", "Au", "Au", "Au", "Au", "Au", "Au", "Au", "Au", "Au", "Au", "Au", "Au", "Au", "Au", "Au", "Au", "Au", "Au", "Au", "Au", "Au", "Au", "Au", "Au", "Au", "Au", "Au", "Au", "Au"], "positions_angstrom": [[-5.544, -4.75, 5.5], [-4.405, -1.754, 5.5], [-1.035, -4.75, 5.5], [-2.175, -7.746, 5.5], [0.104, -1.754, 5.5], [-3.324, -3.881, 6.45], [-2.185, -0.885, 6.45], [-6.694, -0.885, 6.45], [0.045, -6.877, 6.45], [-5.554, 2.111, 6.45], [-5.611, -3.011, 7.328], [-4.471, -0.015, 7.328], [-1.102, -3.011, 7.328], [-2.241, -6.007, 7.328], [-7.841, 2.981, 7.328], [-4.492, -5.151, 8.339], [-3.353, -2.155, 8.339], [0.017, -5.151, 8.339], [-2.213, 0.842, 8.339], [-6.722, 0.842, 8.339], [-2.23, -4.296, 9.342], [-1.091, -1.3, 9.342], [-5.6, -1.3, 9.342], [-6.739, -4.296, 9.342], [-4.46, 1.696, 9.342], [-4.485, -3.434, 10.352], [-3.357, -0.451, 10.345], [0.022, -3.424, 10.344], [-1.115, -6.437, 10.314], [-6.72, 2.55, 10.354], [-3.371, -5.582, 11.301], [-2.214, -2.568, 11.334], [-6.714, -2.58, 11.313], [-1.074, 0.397, 11.316], [-5.593, 0.401, 11.337], [-5.612, -4.724, 12.249], [-4.48, -1.73, 12.29], [-1.134, -4.724, 12.226], [-3.358, 1.288, 12.233], [0.03, -1.718, 12.294], [-3.365, -3.879, 13.15], [-2.27, -0.823, 13.167], [-6.798, -0.866, 13.149], [-0.035, -6.844, 13.057], [-5.59, 2.136, 13.179], [-6.764, -4.271, 15.083], [-8.886, 2.147, 15.232], [-12.101, -2.233, 15.07], [-8.544, -0.682, 14.954], [-14.221, 4.146, 15.275], [-9.512, -3.225, 14.822], [-13.699, 1.291, 15.183], [-11.59, 3.214, 14.978], [-11.132, 0.369, 15.229], [-9.874, -4.272, 17.448], [-10.595, 1.736, 17.593], [-7.266, -5.301, 17.588], [-10.242, -1.353, 17.402], [-8.008, 0.602, 17.566], [-12.504, -3.3, 17.602], [-7.639, -2.354, 17.41], [-13.208, 2.709, 17.582], [-12.887, -0.33, 17.5], [-12.622, 4.266, 19.905], [-12.259, 1.27, 19.905], [-9.996, 3.267, 19.905], [-11.895, -1.726, 19.905], [-9.633, 0.271, 19.905], [-7.37, 2.268, 19.905], [-9.269, -2.725, 19.905], [-7.007, -0.728, 19.905], [-6.643, -3.724, 19.905], [-8.273, -4.057, 22.272], [-9.0, 1.936, 22.272], [-13.525, -2.059, 22.272], [-8.636, -1.06, 22.272], [-14.252, 3.933, 22.272], [-10.899, -3.058, 22.272], [-13.888, 0.937, 22.272], [-11.626, 2.934, 22.272], [-11.262, -0.062, 22.272]]}, "structure_relaxed_by_DFT": {"cell_angstrom": [[-7.878, 2.996, 0.0], [1.091, -8.988, 0.0], [0.0, 0.0, 27.773]], "elements": ["Si", "Si", "Si", "Si", "Si", "W", "W", "W", "W", "W", "Si", "Si", "Si", "Si", "Si", "Si", "Si", "Si", "Si", "Si", "W", "W", "W", "W", "W", "Si", "Si", "Si", "Si", "Si", "Si", "Si", "Si", "Si", "Si", "W", "W", "W", "W", "W", "Si", "Si", "Si", "Si", "Si", "Au", "Au", "Au", "Au", "Au", "Au", "Au", "Au", "Au", "Au", "Au", "Au", "Au", "Au", "Au", "Au", "Au", "Au", "Au", "Au", "Au", "Au", "Au", "Au", "Au", "Au", "Au", "Au", "Au", "Au", "Au", "Au", "Au", "Au", "Au", "Au"], "positions_angstrom": [[-5.544, -4.75, 5.5], [-4.405, -1.754, 5.5], [-1.035, -4.75, 5.5], [-2.175, -7.746, 5.5], [0.104, -1.754, 5.5], [-3.324, -3.881, 6.45], [-2.185, -0.885, 6.45], [-6.694, -0.885, 6.45], [0.045, -6.877, 6.45], [-5.554, 2.111, 6.45], [-5.611, -3.011, 7.328], [-4.471, -0.015, 7.328], [-1.102, -3.011, 7.328], [-2.241, -6.007, 7.328], [-7.841, 2.981, 7.328], [-4.492, -5.151, 8.339], [-3.353, -2.155, 8.339], [0.017, -5.151, 8.339], [-2.213, 0.842, 8.339], [-6.722, 0.842, 8.339], [-2.23, -4.296, 9.342], [-1.091, -1.3, 9.342], [-5.6, -1.3, 9.342], [-6.739, -4.296, 9.342], [-4.46, 1.696, 9.342], [-4.485, -3.437, 10.34], [-3.353, -0.447, 10.338], [0.024, -3.425, 10.335], [-1.116, -6.436, 10.315], [-6.718, 2.554, 10.344], [-3.374, -5.58, 11.301], [-2.22, -2.564, 11.331], [-6.727, -2.579, 11.32], [-1.084, 0.406, 11.328], [-5.597, 0.408, 11.334], [-5.64, -4.709, 12.235], [-4.504, -1.72, 12.257], [-1.154, -4.712, 12.216], [-3.377, 1.297, 12.229], [0.006, -1.706, 12.268], [-3.401, -3.855, 13.115], [-2.304, -0.817, 13.154], [-6.82, -0.853, 13.124], [-0.061, -6.831, 13.06], [-5.633, 2.147, 13.152], [-6.767, -4.226, 15.073], [-8.841, 2.179, 15.147], [-12.095, -2.209, 15.036], [-8.528, -0.676, 14.964], [-14.178, 4.161, 15.274], [-9.515, -3.188, 14.836], [-13.655, 1.312, 15.106], [-11.55, 3.262, 15.026], [-11.085, 0.391, 15.188], [-9.85, -4.288, 17.425], [-10.584, 1.759, 17.504], [-7.235, -5.326, 17.52], [-10.23, -1.369, 17.324], [-8.008, 0.61, 17.485], [-12.476, -3.306, 17.528], [-7.618, -2.371, 17.319], [-13.214, 2.672, 17.513], [-12.868, -0.348, 17.398], [-12.644, 4.244, 19.758], [-12.28, 1.248, 19.758], [-10.018, 3.245, 19.758], [-11.917, -1.748, 19.758], [-9.654, 0.249, 19.758], [-7.392, 2.246, 19.758], [-9.291, -2.747, 19.758], [-7.028, -0.75, 19.758], [-6.664, -3.746, 19.758], [-8.294, -4.079, 22.126], [-9.021, 1.914, 22.126], [-13.546, -2.081, 22.126], [-8.658, -1.083, 22.126], [-14.273, 3.911, 22.126], [-10.92, -3.08, 22.126], [-13.91, 0.915, 22.126], [-11.647, 2.912, 22.126], [-11.284, -0.084, 22.126]]}, "work_of_adhesion_is_capped": "The calculated work to part is larger than the metal's own work of cohesion, so the work of adhesion is the latter. The work to part is the interface's, and a margin of under about 0.1 J/m² doesn't settle which would break first.", "notes_on_the_results": {"warnings": ["The first layer's atoms have moved sideways against one another by 0.7 Å in rms, so that layer has turned or rearranged under the rest of the film, and the results are for that structure. In PET-MAD this placing takes 2.15 J/m² to part, against a median of 2.15 for all 16.", "Relaxed from where they part, the two sides would give 2.88 J/m². The work to part is less, since a side lies lower when it's relaxed as it was first made."]}, "run_times": ["search of a film's placings with PET-MAD (81 atoms): 78 s on 16 vCPUs (AMD EPYC).", "r²SCAN+rVV10 relaxation of a slab, 5 runs (36 to 81 atoms): 47 to 174 s each on 16 vCPUs (AMD EPYC)."]}